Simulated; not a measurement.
{"formula": "Cd2P3Cl", "space_group": "C2/c", "property": "Seebeck coefficient against doping and temperature", "of": {"carriers": "electrons"}, "method": {"name": "Boltzmann equation at a constant relaxation time, on r²SCAN's bands with spin–orbit coupling", "program": "The DFT code and BoltzTraP2 26.3.1", "known_error": "In our only tests with gaps over 1 eV in r²SCAN, on three oxides and TiCoSb, whose gaps reach 2.2 eV, it fell short of all 14 measured coefficients, typically by a third."}, "notes": ["BoltzTraP2 interpolated the bands from 360 k-points that symmetry leaves distinct, and misses further points near the edges by about 1 meV.", "Each mass is that of one parabolic band with as many electrons and the same conductivity or Seebeck coefficient.", "The values without an axis are for grains of all orientations side by side. In so low a symmetry the axes are the conductivity's principal ones, which are found anew at each doping and temperature.", "While one sign of carrier conducts, the coefficient depends on how the relaxation time changes with energy, and not on its length. The second set of values has scattering in proportion to the density of states, which in doped crystals missed measurements by more, nearly always falling short, and sometimes had the wrong sign.", "The highest power factor is sought among the dopings of 10¹⁷ to 10²¹ per cm³ that give the coefficient the carriers' own sign, and leave the Fermi level within 0.5 eV of the gap.", "Doping only moves the Fermi level in the static crystal's bands, which is crude at 10²¹ per cm³. Phonon drag and polarons are left out, and whether the crystal can be so doped or so heated isn't calculated.", "The remaining notes are on the crystal's structure and ground state.", "The gap in r²SCAN is typically 20 to 30% too narrow, by our tests."], "values": {"net_doping_per_cm3": [1e+18, 1e+19, 1e+20, 1e+21], "seebeck_coefficient_microvolt_per_K": {"300 K": [-428, -236, -84, -17], "600 K": [-523, -327, -150, -36], "900 K": [-580, -383, -196, -56]}, "seebeck_coefficient_with_scattering_by_density_of_states_microvolt_per_K": {"300 K": [-373, -185, -46, 5], "600 K": [-463, -268, -96, 6], "900 K": [-516, -320, -136, 1]}, "seebeck_coefficient_by_axis_microvolt_per_K": {"best conducting": {"300 K": [-428, -236, -85, -21], "600 K": [-523, -327, -150, -42], "900 K": [-578, -381, -195, -61]}, "second": {"300 K": [-431, -239, -89, -10], "600 K": [-530, -335, -158, -24], "900 K": [-589, -392, -203, -44]}, "third": {"300 K": [-423, -231, -77, -22], "600 K": [-512, -316, -137, -46], "900 K": [-567, -370, -184, -68]}}, "conductivity_over_relaxation_time_1e18_per_ohm_m_s": {"300 K": [0.073, 0.72, 6.6, 42], "600 K": [0.067, 0.67, 6.2, 40], "900 K": [0.061, 0.61, 5.7, 38]}, "conductivity_over_relaxation_time_by_axis_1e18_per_ohm_m_s": {"best conducting": {"300 K": [0.09, 0.89, 8.2, 57], "600 K": [0.083, 0.82, 7.7, 55], "900 K": [0.075, 0.75, 7.1, 51]}, "second": {"300 K": [0.075, 0.75, 7.1, 46], "600 K": [0.072, 0.72, 6.9, 44], "900 K": [0.068, 0.68, 6.6, 41]}, "third": {"300 K": [0.054, 0.53, 4.6, 23], "600 K": [0.047, 0.46, 4.1, 23], "900 K": [0.04, 0.4, 3.6, 22]}}, "undoped_seebeck_coefficient_microvolt_per_K": {"900 K": -317}, "undoped_seebeck_coefficient_with_scattering_by_density_of_states_microvolt_per_K": {"900 K": -595}, "undoped_seebeck_coefficient_by_axis_microvolt_per_K": {"best conducting": {"900 K": -176}, "second": {"900 K": -544}, "third": {"900 K": -231}}, "undoped_conductivity_over_relaxation_time_1e18_per_ohm_m_s": {"900 K": 0.00075}, "undoped_conductivity_over_relaxation_time_by_axis_1e18_per_ohm_m_s": {"best conducting": {"900 K": 0.00095}, "second": {"900 K": 0.00078}, "third": {"900 K": 0.00052}}, "undoped_carriers_of_each_sign_per_cm3": {"900 K": 8300000000000000.0}, "fermi_level_above_the_conduction_band_bottom_eV": {"300 K": [-0.06, 0.0, 0.12, 0.45], "600 K": [-0.19, -0.06, 0.09, 0.44], "900 K": [-0.33, -0.15, 0.06, 0.42]}, "conductivity_mass_in_electron_masses": {"300 K": [0.39, 0.39, 0.42, 0.67], "600 K": [0.42, 0.42, 0.45, 0.7], "900 K": [0.46, 0.46, 0.49, 0.75]}, "seebeck_mass_in_electron_masses": {"300 K": [0.6, 0.6, 0.64, 0.57], "600 K": [0.63, 0.63, 0.66, 0.6], "900 K": [0.65, 0.65, 0.66, 0.64]}, "highest_power_factor_over_relaxation_time_1e10_W_per_m_K2_s": {"300 K": 5.1, "600 K": 14, "900 K": 23}, "doping_at_that_power_factor_per_cm3": {"300 K": 4e+19, "600 K": 1e+20, "900 K": 2e+20}, "seebeck_coefficient_at_that_power_factor_microvolt_per_K": {"300 K": -132, "600 K": -135, "900 K": -152}, "gap_of_these_bands_eV": 1.48}, "structure": {"cell": {"a": 8.027, "b": 9.055, "c": 7.6, "beta": 100.58}, "sites": [["Cd", "8f", 0.2433, 0.1514, 0.2868], ["P", "4e", 0, 0.8038, 0.25], ["P", "8f", 0.1159, 0.0463, 0.9653], ["Cl", "4e", 0, 0.3636, 0.25]], "relaxed_in": "r²SCAN", "starting_structure": "a calculated one from the Materials Project"}, "ground_state": {"method": "r²SCAN", "program": "dft", "energy_above_hull_meV_per_atom": 2, "magnetic_order": "none"}, "notes_on_the_results": {"notes": ["The bands have a gap of 1.48 eV, against a gap of 1.48 eV without spin–orbit coupling.", "Within 0.3 eV of their bottom, the conduction bands have minima at a point near k = (0, 0.57, 0) (2 valleys). Here k is in the reciprocal axes of the conventional cell. Valleys with a barrier of under 15 meV between them count as one.", "The undoped values hang on the gap, and the coefficient above all on the assumption that electrons and holes have the same relaxation time. At 900 K they hold only for a perfect crystal, since a real one's defects can outnumber so few carriers. At 300 and 600 K the gap is too wide for the sums to give them."]}, "run_times": {"this_property": ["r²SCAN+SOC single point with band energies, 3 runs (12 atoms, 36 k-points): from 9 s (bands at 47 k-points) to 81 s (bands at 182 k-points) on 16 vCPUs, summing to 2.2 min.", "BoltzTraP2, band interpolation and Boltzmann transport (12 atoms, 6 bands, 360 irreducible k-points): 4 s on 4 vCPUs (AMD EPYC).", "BoltzTraP2, band interpolation and search for valleys (12 atoms, 6 bands, 360 irreducible k-points): 3 s on 4 vCPUs (AMD EPYC).", "Together these used 35 vCPU-minutes."]}}